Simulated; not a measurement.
{"formula": "MgGa2O4", "space_group": "Imma", "property": "point defect", "of": {"defect": "F on O's site", "site": ["O", "8h", 0, 0.009, 0.2375]}, "method": {"name": "HSE06 supercell at one k-point, with the atoms held where r²SCAN left them after a search in PBEsol, and corrected for its size", "program": "VASP 6.6.1, with our DFT code for the band gap and the permittivities, and pydefect 0.10.1 for the correction"}, "notes": ["Charges from +1 to −1 were calculated, in a supercell of 84 atoms whose images lie 10.1 Å apart. There, at one mean-value k-point, away from Γ, VASP relaxed twelve defect structures with PBEsol, and then, with r²SCAN, the best at each charge that the defect held. A relaxation stops, often at its first step in the second functional, once it is predicted to gain under 4 meV more in the first or 8 meV in the second, and that gain is counted. One that runs out of steps may have up to 50 meV left. The size correction (after Kumagai and Oba) uses a static permittivity of 9.1 to 10.5 by axis. Of two sites it is on the one that is lowest at a charge of +1, by 0.14 eV in PBEsol. Its other charges were started only there, and on another site its levels may differ.", "Only the nearest neighbours are listed, so longer bonds may be left out.", "The remaining notes are on the crystal's structure and ground state.", "The gap in r²SCAN is typically 20 to 30% too narrow, by our tests."], "caution": "Some of these results are doubtful; see the notes after them.", "structure": {"cell": {"a": 5.814, "b": 5.898, "c": 8.241}, "sites": [["Mg", "4c", 0.25, 0.25, 0.25], ["Ga", "4a", 0, 0, 0], ["Ga", "4e", 0, 0.25, 0.6347], ["O", "8h", 0, 0.009, 0.2375], ["O", "8i", 0.2359, 0.25, 0.0003]], "relaxed_in": "r²SCAN", "starting_structure": "a calculated one from the Materials Project"}, "values": {"host_band_gap_eV": 4.55, "stable_charges": [1, 0], "transition_levels": [{"charges": "+1/0", "above_valence_band_eV": 4.51, "below_conduction_band_eV": 0.04, "kind": "shallow donor"}]}, "ground_state": {"method": "r²SCAN", "program": "our DFT code", "energy_above_hull_meV_per_atom": 6, "magnetic_order": "none"}, "notes_on_the_results": {"notes": ["VASP then ran HSE06 on two of the defect's structures and on the perfect cell, with the atoms held. Those are the states that were stable in r²SCAN or might become so, and the hybrid hasn't tested any other charge. The valence-band top is the perfect cell's highest level, moved by r²SCAN's step from its k-point to the true top, and the gap of 4.5 eV is HSE06's by our DFT code.", "As the Fermi level rises through the gap, the defect's charge goes from +1 to 0. (+1/0) is shallow: no deeper state of its electron was found, and a hydrogen-like model with a calculated band mass of 0.29 free-electron masses binds it by roughly 0.04 eV. No negative state was found to be stable in the gap.", "Counting from the valence-band top, the study from r²SCAN's energies, in the same gap, has (+1/0) shallow, about 0.04 eV from the conduction-band bottom by a hydrogen-like model.", "At a charge of +1, it has 2 Ga at 2.00 to 2.22 Å and 2 Mg at 2.13 Å, where O had 2 Ga at 1.86 to 1.96 Å and 2 Mg at 2.04 Å.", "In HSE06 some of the charge is in a band at a charge of 0, so that state is left out.", "At a charge of −1 the extra electrons spread widely from each of the search's usual starting structures that settled in PBEsol, whose conduction band lies too low. So four distorted starting structures were relaxed again at a k-point where that band lies 0.75 eV higher. The lowest structure that kept those electrons localised was relaxed in r²SCAN at the usual k-point, and kept them there too.", "These further numbers aren't settled. A state at a charge of 0 isn't counted, since some of the charge is in a band. If it is counted, then by HSE06's own states, at +1 and 0, (+1/0) lies 0.70 eV inside the conduction band. The energy of so spread an electron depends on the cell. At its one k-point, the perfect crystal's lowest empty level lies 1.14 eV above the conduction-band bottom, and the electron gains up to 0.15 eV by exchange with itself.", "A shallow level's depth isn't the hybrid's own, since the model takes its mass and permittivity from the study in r²SCAN. HSE06 often makes so wide a gap too narrow, by a few tenths of an eV or, in the widest, by over 2 eV, so levels may lie further from one edge or both than is given, and one just inside the true gap may be missed.", "The remaining notes are on the crystal's structure and ground state.", "The crystal lies 6 meV per atom above another structure of this formula, one from OQMD in space group P4_122."], "on_the_method": {"known_error": "Twenty donors' levels were 0.13 eV from measured ones on average, but the eight deeper than 0.1 eV were 0.3 off and the worst 1.2."}}, "run_times": {"this_property": ["Our DFT code, r²SCAN single point (14 atoms, 4×4×4 k-mesh): 5 s on 4 vCPUs (Intel Xeon 6975P-C).", "Our DFT code, HSE06 single point with band energies (14 atoms, 48 k-points, bands at 1 k-point): 23 s on 16 vCPUs (AMD EPYC).", "Our DFT code, r²SCAN single point with band energies (14 atoms, 5×5×5 k-mesh, bands at 4 k-points): 8 s on 4 vCPUs (AMD EPYC).", "Our DFT code, r²SCAN DFPT Γ-point phonons, permittivity and Born charges with their ground state (14 atoms, 4×4×4 k-mesh, further k-points of its own for the field's response): 25 s on 16 vCPUs (AMD EPYC).", "pydefect, finite-size charge corrections, 17 runs: 2 to 3 s each on 4 vCPUs (AMD EPYC), summing to 41 s.", "Its runs, timed or not, include those on the perfect crystal, and the semilocal search for the defect's structures."]}}